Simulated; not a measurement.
{"formula": "CoSc6Se5", "space_group": "C2/m", "property": "band gap", "method": {"name": "HSE06, without phonons or spin–orbit coupling", "program": "dft", "known_error": "In our tests on 44 magnetic insulators of 3d metals, HSE06 missed the measured gap, mostly an edge of absorption, by 0.7 eV on average, and was usually too wide."}, "notes": ["Whether the gap is direct is judged in the zone of the magnetic cell, which is twice as large as the crystal's primitive cell and folds its bands.", "HSE06 can open a false gap in a magnetic chalcogenide, pnictide or intermetallic compound of V, Cr, Fe, Co or Ni that is really a metal, or make a real gap far too wide: in one of our tests three times the measured one.", "The remaining notes are on the crystal's structure and ground state.", "r²SCAN can give a metal moments that are too large, or that the real one lacks, and can choose the wrong order."], "caution": "Some of these results are doubtful; see the notes after them.", "values": {"band_gap_eV": 0.26, "gap_type": "indirect", "least_direct_gap_eV": 0.4, "sizes_of_the_largest_moments_within_atomic_spheres_μB": {"Co": 1.18, "Sc": 0.15}}, "structure": {"cell": {"a": 6.715, "b": 11.639, "c": 6.7, "beta": 110.04}, "sites": [["Co", "2a", 0, 0, 0], ["Sc", "4i", 0.2219, 0, 0.7684], ["Sc", "8j", 0.2196, 0.1488, 0.223], ["Se", "2d", 0, 0.5, 0.5], ["Se", "4g", 0, 0.335, 0], ["Se", "4h", 0, 0.1749, 0.5]], "relaxed_in": "r²SCAN", "starting_structure": "a guess, made by putting other elements into another crystal's structure, and relaxing or resizing it with learned potentials"}, "ground_state": {"method": "r²SCAN", "program": "dft", "energy_above_hull_meV_per_atom": 0, "band_gap_eV": 0.0, "magnetic_order": "antiferromagnetic"}, "notes_on_the_results": {"notes": ["The moments change markedly in HSE06: one on Co is 1.18 μB, against 0.31 μB in r²SCAN."]}, "run_times": {"this_property": ["HSE06 single point with band energies, 4 runs (24 atoms, 32 k-points, spin-polarised): from 72 s (bands at 9 k-points) to 2.1 min (bands at 6 k-points) on 32 vCPUs (AMD EPYC), summing to 7.1 min.", "PBEsol+U single point, 4 runs (24 atoms, 9 k-points, spin-polarised): 16 to 23 s each on 4 vCPUs (AMD EPYC), summing to 77 s.", "PBEsol+U search for the lowest filling of the orbitals (24 atoms, 9 k-points, spin-polarised, light settings): 71 s on 4 vCPUs (AMD EPYC).", "Together these used 3.9 vCPU-hours."]}}